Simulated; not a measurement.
{"formula": "NiB4O7", "space_group": "Cmcm", "property": "lattice thermal conductivity", "of": {"temperature_K": 300}, "method": {"name": "the phonons' Boltzmann equation with three-phonon, four-phonon and isotope scattering but none by spins, and wave-like tunnelling between branches, on forces from r²SCAN+U", "program": "The DFT code, phono3py 4.13 and FourPhonon 1.3, with our own scripts for the force constants", "known_error": "In our test of r²SCAN near 300 K on 44 crystals that are bonded in three dimensions, it lay typically 13% above single crystals' measured values and 50% above polycrystals', and one in ten was off by a factor of 2. None of those was a metal or a magnet, or held hydrogen."}, "notes": ["The crystal is taken as perfectly ordered, and any mixing of its elements on one kind of site, as in a solid solution, would usually lower the conductivity, and greatly if their masses differ widely.", "The conductivity is a mean over directions, for the perfect lattice as it is at 0 K, whether or not that survives to this temperature.", "The force constants were fitted to the forces in 30 randomly displaced supercells, with Born charges found by perturbation theory with PBEsol+U, on the crystal as relaxed in that, with a U of 6.2 eV on Ni.", "The strongest bonds set the cubic forces' share, which says little of a loosely held atom.", "The carriers' medians are weighted by the heat that each mode carries, and that of the free path needn't be the product of the other two. These medians follow whichever modes still carry the heat, so more scattering can raise them.", "Branches are counted from the lowest at each wavevector.", "The phonons' mesh has 294 wavevectors, and a listed mode's share of the heat is that of all its equivalent wavevectors together. The modes nearest Γ also stand for the longer waves that the mesh misses, so their shares, and those of the lowest frequencies, depend on the mesh.", "Tunnelling between branches is in the conductivity, and is left out of the shares of the heat and of the medians.", "The grains' walls are taken to scatter every phonon. The values by axis within one grain have the bulk crystal's tunnelling.", "An element's sites are numbered in the order in which the structure lists them.", "The heat capacity and the diffusivity too are the vibrations' alone.", "Wavevectors q are in the reciprocal axes of the conventional cell.", "The remaining notes are on the crystal's structure and ground state.", "In our tests on oxides of divalent Mn or Ni, the gap in r²SCAN with a U was mostly too narrow, by up to 1.8 eV.", "r²SCAN+U can choose the wrong magnetic order, or give one to a crystal that really has none."], "caution": "The crystal's structure or ground state is in some doubt; see the notes after the results.", "structure": {"cell": {"a": 10.855, "b": 6.361, "c": 5.181}, "sites": [["Ni", "4c", 0, 0.2431, 0.25], ["B", "8e", 0.2017, 0, 0], ["B", "8g", 0.1159, 0.6847, 0.25], ["O", "4c", 0, 0.5675, 0.25], ["O", "8g", 0.2221, 0.5227, 0.25], ["O", "16h", 0.1266, 0.1859, 0.5229]], "relaxed_in": "r²SCAN+U (U = 2.4 eV on Ni)", "starting_structure": "a calculated one from the Materials Project"}, "values": {"conductivity_W_per_m_K": 36, "conductivity_by_axis_W_per_m_K": {"a": 33, "b": 37, "c": 38}, "isotopically_pure_conductivity_W_per_m_K": 37, "conductivity_in_100_nm_grains_W_per_m_K": 16, "conductivity_by_axis_within_one_100_nm_grain_W_per_m_K": {"a": 13, "b": 15, "c": 19}, "frequency_below_which_heat_is_carried_in_100_nm_grains_cm-1": {"50%": 157, "90%": 463}, "percent_of_heat_by_the_lowest_three_branches_in_100_nm_grains": 59, "lattice_thermal_diffusivity_mm2_per_s": 13, "isochoric_heat_capacity_MJ_per_m3_K": 2.76, "heat_carriers": {"median_free_path_nm": 160, "median_speed_km_per_s": 5.6, "median_lifetime_ps": 23, "percent_of_heat_capacity_that_carries_half_the_heat": 0.66}, "frequency_below_which_heat_is_carried_cm-1": {"50%": 112, "90%": 306}, "percent_of_heat_by_frequency_cm-1": {"0 to 50": 8, "50 to 100": 32, "100 to 150": 32, "150 to 200": 11, "200 to 250": 4, "250 to 300": 3, "300 to 350": 3, "350 to 400": 2, "400 to 450": 1, "over 450": 5}, "percent_of_heat_by_branch": {"1": 29, "2": 31, "3": 20, "4": 1, "5": 2, "6": 1, "7 to 72": 15}, "modes_that_carry_the_most_heat": [{"branch": 2, "at": "q = (0, 1/7, 0)", "equivalent_wavevectors": 2, "frequency_cm-1": 49, "speed_km_per_s": 6.3, "lifetime_ps": 200, "percent_of_heat": 5.1}, {"branch": 3, "at": "q = (1/3, 0, 0)", "equivalent_wavevectors": 2, "frequency_cm-1": 111, "speed_km_per_s": 10, "lifetime_ps": 35, "percent_of_heat": 3.5}, {"branch": 2, "at": "q = (0, 0, 1/7)", "equivalent_wavevectors": 2, "frequency_cm-1": 58, "speed_km_per_s": 6.1, "lifetime_ps": 110, "percent_of_heat": 3.4}, {"branch": 1, "at": "q = (0, 1/7, 0)", "equivalent_wavevectors": 2, "frequency_cm-1": 42, "speed_km_per_s": 5.7, "lifetime_ps": 160, "percent_of_heat": 3.3}, {"branch": 1, "at": "q = (1/3, 1/7, 0)", "equivalent_wavevectors": 4, "frequency_cm-1": 70, "speed_km_per_s": 5.3, "lifetime_ps": 75, "percent_of_heat": 3.2}, {"branch": 2, "at": "q = (1/3, 1/7, 1/7)", "equivalent_wavevectors": 8, "frequency_cm-1": 98, "speed_km_per_s": 5.9, "lifetime_ps": 34, "percent_of_heat": 3.0}, {"branch": 3, "at": "q = (1/3, 1/7, 0)", "equivalent_wavevectors": 4, "frequency_cm-1": 128, "speed_km_per_s": 9.2, "lifetime_ps": 23, "percent_of_heat": 2.8}, {"branch": 3, "at": "q = (0, 1/7, 0)", "equivalent_wavevectors": 2, "frequency_cm-1": 70, "speed_km_per_s": 9.1, "lifetime_ps": 54, "percent_of_heat": 2.8}], "heat_capacity_weighted_anharmonic_linewidth_percent_of_frequency": 0.58, "cubic_forces_at_classical_thermal_displacements_percent_of_harmonic": 10, "four_phonon_percent_of_heat_carrying_phonons_scattering": 2, "tunnelling_percent_of_conductivity": 2}, "ground_state": {"method": "r²SCAN+U", "program": "dft", "energy_above_hull_meV_per_atom": 5, "magnetic_order": "antiferromagnetic"}, "notes_on_the_results": {"notes": ["The forces are those of the antiferromagnetic state that was calculated, at 0 K. Its spins then have less symmetry than the crystal, so the fit averages the force constants over their domains, and misses the harmonic forces by 0.4%. Heat that the spins carry is left out, and so is their scattering of phonons. That scattering would lower the lattice's part, above all where the spins are disordered. In our test at 300 K, MnF₂, MnO and MnTe, and NiO and Fe₂O₃ with a U, came out at 0.7 to 1.4 times their measured conductivities, but Cr₂O₃ at 3.4 times.", "The conductivity would be 2% higher without four-phonon scattering, and unchanged in the relaxation-time approximation.", "Our own correction for the longest sound waves, which phono3py's mesh samples poorly, gives 18% of the conductivity.", "Tunnelling isn't calculated again for the mean values without four-phonon scattering, with one isotope of each element and in grains, but is held at 0.56 W/(m K).", "By the fitted force constants, the lowest optical mode at Γ is 161 cm⁻¹, with 48% of its kinetic energy on O (35% on O3 and 12% on O2) and 46% on Ni; and the lowest mode of the waves that double the cell, at q = (1/2, 1/2, 0), is 152 cm⁻¹, with 67% of its kinetic energy on Ni and 24% on O (12% on O3).", "A separate calculation of its harmonic spectrum, by frozen waves, found no imaginary mode at its own wavevectors.", "The remaining notes are on the crystal's structure and ground state.", "The crystal lies 5 meV per atom above another structure of this formula, one from OQMD in space group P6_522."]}, "run_times": {"this_property": ["Drawing of randomly displaced supercells: 3 s on 4 vCPUs (Intel Xeon).", "r²SCAN+U single point, 34 runs (spin-polarised): from 27 s (192 atoms, 2 k-points) to 3.0 min (240 atoms, 2×2×2 k-mesh) on 16 vCPUs (AMD EPYC), summing to 36 min.", "PBEsol+U single point, 2 runs (48 atoms, spin-polarised): 10 s (32 k-points) and 30 s (108 k-points) on 16 vCPUs (AMD EPYC).", "PBEsol+U relaxation (48 atoms, 32 k-points, spin-polarised, 5 steps): 18 s on 16 vCPUs (AMD EPYC).", "PBEsol+U single point with band energies, 3 runs (48 atoms, 108 k-points, spin-polarised): from 40 s (bands at 60 k-points) to 69 s (bands at 146 k-points) on 16 vCPUs (AMD EPYC), summing to 2.5 min.", "PBEsol+U DFPT permittivity and Born charges with their ground state (48 atoms, 32 k-points, spin-polarised): 9.5 min on 16 vCPUs (AMD EPYC).", "phono3py and FourPhonon, phonon Boltzmann transport with three-phonon scattering and randomly sampled four-phonon processes, after a fit of force constants to given forces (24 atoms, 294 three-phonon q-points): 5.9 min on 16 vCPUs (AMD EPYC).", "Together these used 15 vCPU-hours."]}}